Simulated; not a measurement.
{"formula": "MnSbSe2", "space_group": "P2_1/m", "property": "relaxed structure and formation energy", "method": {"name": "r²SCAN+rVV10", "program": "our DFT code"}, "notes": ["A learned potential took the relaxation's first steps, and DFT finished it. No distortion of lower symmetry was looked for, except any that an order of spins or orbitals brings, so the crystal may be unstable against one.", "The values with spin–orbit coupling rest on a further run, with no atom moved and the spins started along c. All the others leave it out.", "The hull is built from a list of measured and predicted phases of these elements, in the same method. Most of those were relaxed by a learned potential and then loosely by DFT, which in a few left the potential's cell as it was.", "In our tests the cohesive energies of 22 transition metals missed by 0.4 eV per atom on average, and a compound carries its elements' errors in proportion.", "The states at the Fermi level are averaged over about 0.1 eV.", "A label such as Se1 counts that element's sites, in the structure's order.", "Our list of phases has no other structure of this formula, so none was compared.", "Without a U, r²SCAN+rVV10 can turn an insulating sulfide or selenide with moments into a metal, as r²SCAN did GaV₄S₈ in our tests, though most such metals had no gap in HSE06 either.", "r²SCAN+rVV10 can give a metal moments that are too large, or that the real one lacks, and can choose the wrong order."], "caution": "Some of these results are doubtful; see the notes after them.", "structure": {"cell": {"a": 6.181, "b": 3.885, "c": 8.464, "beta": 102.28}, "sites": [["Mn", "2e", 0.2146, 0.25, 0.4925], ["Sb", "2e", 0.3461, 0.25, 0.0359], ["Se", "2e", 0.5404, 0.25, 0.3466], ["Se", "2e", 0.9648, 0.25, 0.6849]], "relaxed_in": "r²SCAN+rVV10", "before_relaxation": {"source": "a calculated one from the Alexandria database", "space_group": "P2_1/m", "cell": {"a": 6.323, "b": 3.926, "c": 8.591, "beta": 104.07}, "sites": [["Mn", "2e", 0.2252, 0.25, 0.4924], ["Sb", "2e", 0.3448, 0.25, 0.0292], ["Se", "2e", 0.537, 0.25, 0.3464], ["Se", "2e", 0.9718, 0.25, 0.6764]]}}, "values": {"formation_energy_eV_per_atom": -0.5, "energy_above_hull_meV_per_atom": 87, "cohesive_energy_eV_per_atom": 3.42, "band_gap_eV": 0.0, "states_at_fermi_level_per_eV_per_atom": 0.31, "unenhanced_sommerfeld_coefficient_mJ_per_K2_per_mol_of_atoms": 0.73, "density_g_per_cm3": 5.6, "volume_Å3_per_atom": 24.83, "magnetic_order": "antiferromagnetic", "kind_of_order_is_decided_in_this_method": true, "net_moment_μB_per_formula_unit": 0.0, "formation_energy_with_spin_orbit_eV_per_atom": -0.498, "band_gap_with_spin_orbit_eV": 0.0, "states_at_fermi_level_with_spin_orbit_per_eV_per_atom": 0.32, "dimensions_of_bonding": 3, "is_polar": false, "nearest_neighbours_Å": {"Mn–Se": 2.47, "Sb–Se": 2.65}, "neighbours": {"Mn": "6 Se at 2.47 to 2.65 Å [MnSe₆ octahedron, angles 80 to 99°]", "Sb": "2 Se at 2.65 and 3.38 Å and 2 Sb at 2.87 Å [4 more Se at 3.87 to 3.96 Å]", "Se1": "3 Mn (1 at 2.58 and 2 at 2.65 Å) and 1 Sb at 2.65 Å", "Se2": "3 Mn (1 at 2.47 and 2 at 2.56 Å) and 1 Sb at 3.38 Å"}, "shortest_distances_of_other_pairs_Å": {"Mn–Mn": 3.31}, "lowest_mixture_of_other_formulas": [{"formula": "MnSb2Se4", "space_group": "C2/m", "share_of_atoms": 0.583, "formation_energy_eV_per_atom": -0.474, "structure_is_from": "the Materials Project"}, {"formula": "MnSe", "space_group": "P6_3/mmc", "share_of_atoms": 0.333, "formation_energy_eV_per_atom": -0.93, "structure_is_from": "the Materials Project"}, {"formula": "Sb", "share_of_atoms": 0.083}], "energy_above_that_mixture_meV_per_atom": 87}, "repeats": [{"of": "relaxation and ground state", "report": ["VASP relaxed MnSbSe₂ again in r²SCAN+rVV10, from our DFT code's structure but with its own starting spins, with VASP's own PAW files and energies of the elements. Our DFT code's values are in brackets.", "It has space group P2_1/m, with a = 6.179 Å (6.181 Å), b = 3.899 Å (3.885 Å), c = 8.469 Å (8.464 Å), β = 102.14° (102.28°), and no atom shifted by more than 0.005 Å within the cell.", "Formation energy: −0.499 eV per atom (−0.500).", "Volume: 24.93 Å³ per atom (24.83).", "Gap: 0.00 eV (0.00).", "Net moment: 0.00 μB per formula unit (0.00).", "Largest site moment: 3.80 μB (3.79).", "Magnetism: antiferromagnetic, with no net moment. Spins are opposed in all of the Mn–Mn pairs at 3.32 Å and in none at 3.90 Å. The spins form (1 0 −1) layers 2.4 to 3.0 Å apart, two up and two down. The moments within atomic spheres, whose radii are about 0.4 of each atom's shortest bond and so grow with it, are Mn ±3.80, Sb ±0.03, Se1 ±0.12 μB.", "This is the lowest state found from 14 collinear starts. On the structure relaxed from parallel spins, rougher runs with fewer k-points give the states these energies in meV per Mn, by the share of Mn–Mn pairs that are opposed: this order (all at 3.46 Å, none at 3.94 Å and all at 8.44 Å), 0.0; parallel, 0; none at 3.46 Å, none at 3.94 Å and all at 8.44 Å, +5.4; all at 3.46 Å, none at 3.94 Å and none at 8.44 Å, +9.3. With each relaxed and with the full k-points, this state lies 13.2 meV per Mn below parallel spins. The list leaves out further states, from +19.6 up.", "This order ends lower than in the list, after a relaxation that strains the crystal by up to 1.6% and shifts atoms by up to 0.07 Å."], "run_times": {"this_calculation": ["The learned potential PET-OMat, finite-difference Hessian to precondition DFT's relaxation, 4 runs: from 9 s to 13 s (both of those: 8 atoms) on 4 vCPUs (AMD EPYC), summing to 42 s."]}}], "notes_on_the_results": {"notes": ["Through its 6 Se, Mn shares edges with 6 Mn. That count leaves out Sb.", "The formation energy is relative to antiferromagnetic δ-Mn (lower in r²SCAN+rVV10 than its usual form), rhombohedral Sb and trigonal Se.", "Against the structure on which the magnetic orders were first compared, the lowest one's relaxation strains the crystal by up to 1.4% and shifts atoms by up to 0.07 Å."], "on_the_method": {"known_error": "On compounds with a large volume per atom in our tests, it missed measured formation enthalpies by 0.06 eV per atom and volumes by 1.7% on average. Its competing phases and elements may have used any of our builds. Put on one zero, their energies agreed within 0.13 meV per atom in nine of ten, but about one magnetic run in fifty ended in another state."}}, "run_times": {"relaxation_and_ground_state": ["The learned potential PET-OMat, first guess at the structure, which DFT may not use (8 atoms): 8 s on 4 vCPUs (AMD EPYC).", "Our DFT code, r²SCAN+rVV10 single point (8 atoms, 50 k-points, spin-polarised): 17 s on 4 vCPUs (AMD EPYC).", "Our DFT code, r²SCAN+rVV10 single point, 24 runs (spin-polarised): from 8 s (8 atoms, 144 k-points, light settings) to 49 s (32 atoms, 48 k-points, light settings) on 16 vCPUs (AMD EPYC), summing to 7.9 min.", "Our DFT code, r²SCAN+rVV10 relaxation, 6 runs (spin-polarised): from 27 s (16 atoms, 96 k-points, 7 steps) to 57 s (16 atoms, 216 k-points, 6 steps) on 16 vCPUs (AMD EPYC), summing to 3.6 min.", "Our DFT code, r²SCAN+rVV10 single point with band energies (16 atoms, 216 k-points, bands at 191 k-points, spin-polarised): 74 s on 16 vCPUs (AMD EPYC).", "Our DFT code, r²SCAN+rVV10 single point with density of states (16 atoms, 48 k-points, 384-point k-mesh for the density of states, spin-polarised): 32 s on 16 vCPUs (AMD EPYC).", "Our DFT code, r²SCAN+rVV10+SOC single point with density of states (16 atoms, 48 k-points, 384-point k-mesh for the density of states): 1.7 min on 16 vCPUs (AMD EPYC).", "Together these used 4.0 vCPU-hours."]}}